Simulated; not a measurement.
{"formula": "KAg2VCl6", "space_group": "R3", "property": "effective masses", "method": {"name": "r²SCAN+U+rVV10 without spin–orbit coupling or phonons, as the bare bands' conductivity masses, averaged over each edge's carriers at 300 K", "program": "The DFT code and BoltzTraP2 26.3.1"}, "notes": ["A carrier's mass is the harmonic mean over directions.", "The distance to the next band is the least at one k-point, among the states within 0.1 eV of the edge.", "A density-of-states mass is that of one band with both spins which would hold as many carriers.", "Spin–orbit coupling splits a degenerate valence top, and can make the holes' density-of-states mass lighter.", "The moments are held in their order, which a real crystal may have lost at 300 K. Another order, even of nearly the same energy, can halve or double a heavy mass.", "These masses can depend strongly on the U, and with the same U two codes differed by a quarter in one of our tests. Real carriers in such a crystal may hop as small polarons, which are left out.", "Coordinates of k are in the reciprocal axes of the conventional cell.", "The remaining notes are on the crystal's structure and ground state.", "In our tests on five chlorides and bromides, the gap in r²SCAN with a U was up to 1.5 eV too narrow.", "r²SCAN+U+rVV10 can choose the wrong magnetic order, or give one to a crystal that really has none."], "caution": "Some of these results are doubtful; see the notes after them.", "structure": {"cell": {"a": 6.83, "c": 18.2}, "sites": [["K", "3a", 0, 0, 0], ["Ag", "3a", 0, 0, 0.1917], ["Ag", "3a", 0, 0, 0.7138], ["V", "3a", 0, 0, 0.5125], ["Cl", "9b", 0.0019, 0.2958, 0.4401], ["Cl", "9b", 0.0699, 0.6971, 0.2586]], "relaxed_in": "r²SCAN+U+rVV10 (U = 1 eV on V)", "starting_structure": "a calculated one from the Alexandria database"}, "values": {"electron_mass_mₑ": 6.1, "electron_masses_by_direction_mₑ": {"in the ab plane": 4.5, "along c": 22}, "electron_density_of_states_mass_mₑ": 3.4, "effective_density_of_conduction_states_at_300_K_per_cm3": 1.5e+20, "conduction_bottom_at": "Γ", "distance_to_the_next_conduction_band_of_its_spin_eV": 1.54, "distance_to_the_conduction_bottom_of_the_other_spin_eV": 1.23, "hole_mass_mₑ": 5.1, "hole_masses_by_direction_mₑ": {"in the ab plane": 4.9, "along c": 5.6}, "hole_density_of_states_mass_mₑ": 11, "effective_density_of_valence_states_at_300_K_per_cm3": 9.3e+20, "valence_top_at": "Γ", "distance_to_the_next_valence_band_of_its_spin_eV": 0.0, "distance_to_the_valence_top_of_the_other_spin_eV": 0.05}, "ground_state": {"method": "r²SCAN+U+rVV10", "program": "dft", "energy_above_hull_meV_per_atom": 49, "magnetic_order": "ferromagnetic", "kind_of_order_is_decided_in_this_method": false}, "notes_on_the_results": {"notes": ["Two bands of one spin meet at the valence top, to within 5 meV.", "HSE06 puts the conduction bottom at zone-boundary point k = (0.5, 0, 0.5), so the electrons' masses may differ from these.", "The gap of these bands, 1.01 eV, is well under HSE06's, 2.35, but HSE06 can overstate the gaps of such compounds, so either may be the nearer.", "The remaining notes are on the crystal's structure and ground state.", "Started from a learned potential's guess instead, DFT relaxes the crystal into another form, with space group R-3 and 26.53 Å³ per atom, which is 10 meV per atom lower, and which the energy above the hull doesn't count.", "The magnetic order is undecided, since the lowest states are too close to rank with confidence.", "The gap depends on the order: in r²SCAN+U+rVV10 and on the same k-points, another state, with opposed spins and no net moment, has a gap that is 0.08 eV wider."], "on_the_method": {"known_error": "We have no test on magnets or on bands as narrow as its electrons' and holes', whose masses depend strongly on the functional and the U, and whose real carriers often hop as small polarons."}}, "run_times": {"this_property": ["r²SCAN+U+rVV10 single point with band energies, 6 runs (10 atoms, 200 k-points, spin-polarised): from 21 s (bands at 40 k-points) to 66 s (bands at 262 k-points) on 16 vCPUs (Intel Xeon), summing to 4.5 min.", "BoltzTraP2, band interpolation and Boltzmann transport (10 atoms, 7 bands, 553 irreducible k-points): 10 s on 4 vCPUs (AMD EPYC).", "Together these used 73 vCPU-minutes."]}}